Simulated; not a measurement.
{"formula": "Ta4Ru5Al", "space_group": "P4/mmm", "property": "optical response and colour of a metal", "method": {"name": "r²SCAN", "program": "dft", "known_error": "In our tests on 21 metals, its reflectance near 633 nm missed the measured one by 4 percentage points in the median, but by 19 to 28 in copper, TiN and AuAl₂, and in an earlier test by 38 in VN."}, "notes": ["The spectrum is that of independent particles, without local fields or spin–orbit coupling. The free electrons' damping isn't calculated, but taken as 0.1 eV. The transitions between bands are smeared by 0.1 eV, and their lifetimes, which would smooth peaks and dips, are left out.", "A reflectance is a flat surface's at normal incidence, and the colour is that of its mirror reflection in daylight. They and ε are means over polarisations. The film is free-standing and has that mean ε, and the sunlight is AM1.5G. The sphere is far smaller than the wavelength, and a value for a range is a mean over photon energy. The dip is the lowest clear local minimum from 390 to 750 nm, and its place is only rough.", "These are the figures of the magnetic order that is given, and can change much with that order. The plasma energy and colour can be far off if the moments are false.", "The lowest plasmon is taken as the first energy at which ε₁ rises through zero with an ε₂ under 2, or under 5 if that zero is sharp. The strongest peak of energy loss can lie far higher. Over 8 eV ε₁ often grazes zero, so the plasmon can be many eV wide, and another zero could have counted. Its energy hasn't been tested against measurement."], "caution": "The crystal's structure or ground state is in some doubt; see the notes after the results.", "values": {"unscreened_plasma_energy_of_free_electrons_eV": 4.13, "least_unscreened_plasma_energy_over_polarisations_eV": 1.89, "polarisation_of_plasmon_and_onset": "across c", "lowest_plasmon_eV": 16.53, "interband_onset_eV": null, "reflectance_percent": {"450 nm": 54, "550 nm": 51, "633 nm": 49, "650 nm": 49}, "permittivity_at_633_nm": {"ε1": 13, "ε2": 20}, "dip_in_reflectance": {"wavelength_nm": 650, "reflectance_percent": 49}, "interband_ε2": {"0.5 eV": 76, "0.75 eV": 52, "1 eV": 26, "1.25 eV": 22, "1.5 eV": 20, "2 eV": 21, "3 eV": 26, "5 eV": 15}, "colour_CIELAB": {"L*": 77, "a*": -1, "b*": -3, "C*": 3}, "sunlight_absorbed_by_an_opaque_piece_percent": 44, "daylight_through_a_10_nm_film_percent": 18, "width_of_hyperbolic_range_eV": 0.15, "absorption_of_a_small_sphere_in_water_um2_per_um3": {"400 to 700 nm": 7.9, "700 to 1350 nm": 5.3}, "mean_interband_ε2_from_800_to_2500_nm": 37}, "structure": {"cell": {"a": 3.072, "c": 16.182}, "sites": [["Ta", "2g", 0, 0, 0.1046], ["Ta", "2g", 0, 0, 0.3108], ["Ru", "1c", 0.5, 0.5, 0], ["Ru", "2h", 0.5, 0.5, 0.2126], ["Ru", "2h", 0.5, 0.5, 0.4069], ["Al", "1b", 0, 0, 0.5]], "relaxed_in": "r²SCAN", "starting_structure": "a calculated one from the Alexandria database"}, "ground_state": {"method": "r²SCAN", "program": "dft", "energy_above_hull_meV_per_atom": 86, "magnetic_order": "ferromagnetic", "kind_of_order_is_decided_in_this_method": false}, "notes_on_the_results": {"notes": ["The free electrons' plasma energy is 4.13 eV (4.9 across c and 1.9 along c). The plasmon is given for light polarised across c, where the crystal conducts best. That polarisation's ε₁ first rises through zero at 1.11 eV, but with an ε₂ of 25 that is too damped to count as a plasmon. The lowest zero that is sharp, or has little loss, is the plasmon at 16.53 eV.", "Up to 8 eV, the mean ε₂ of the transitions between bands has local peaks of 82 at 0.6 eV and 26 at 2.9 eV. For light polarised across c, the ε₂ of the transitions between bands is already over 1 at 0.3 eV, the lowest energy that is looked at, so no onset is given. A clear window, in which it stays under 1 just above the plasmon, is looked for only where the plasmon lies under 5 eV.", "At 633 nm, depending on the polarisation, it reflects 50% across c and 47% along c, a contrast of 3 points.", "The absorption of a small sphere of it in water has no strong, clear peak between 0.5 and 5 eV, but rises to 36 μm² per μm³ by 5 eV. The sphere's plasmon needs ε₁ near −3.5 and a small ε₂.", "From 0.3 eV, the lowest energy that is looked at, to 0.45 eV the crystal is hyperbolic: ε₁ is negative for one polarisation and positive for another, and in both larger in size than ε₂. The loss matters least at 0.30 eV, where ε is −208 + 138i across c and 90 + 57i along c. Its upper end is set by the positive ε₁, and just beyond it ε is 113 + 114i along c.", "The remaining notes are on the crystal's structure and ground state.", "The magnetic order is undecided, since the lowest states are too close to rank with confidence. DFT often gives a metal weak moments that the real one lacks, so this one's may not be real."]}, "run_times": {"this_property": ["r²SCAN single point with independent-particle optics (10 atoms, 576 k-points, 288-point k-mesh for the optics, 162 bands, k·p interpolation between the k-points, spin-polarised): 6.0 min on 4 vCPUs (Intel Xeon)."]}}